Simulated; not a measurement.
{"formula": "Na2SrMnBr8", "space_group": "P2/m", "property": "relaxed structure and formation energy", "method": {"name": "r²SCAN+U+rVV10 (U = 1.7 eV on Mn)", "program": "dft", "known_error": "On oxides and halides with a U in our tests, it missed measured formation enthalpies by 0.03 eV per atom and volumes by 2% on average. Its competing phases and elements may have used any of our builds. Put on one zero, their energies agreed within 0.13 meV per atom in nine of ten, but about one magnetic run in fifty ended in another state."}, "notes": ["The hull is built from a list of measured and predicted phases of these elements, in the same method. Most of those were relaxed by a learned potential and then loosely by DFT, which in a few left the potential's cell as it was.", "The energies of the metals with a U, and of O₂, F₂ and Cl₂, each have a shift that is fitted to measured formation enthalpies.", "A label such as Br1 counts that element's sites, in the structure's order.", "The formation energy is relative to bcc Na, fcc Sr (ferromagnetic in r²SCAN+rVV10, unlike the real metal; the moments lower that metal by about 8 meV per Sr atom), Mn's fitted energy and solid Br₂.", "Our list of phases has no other structure of this formula, so none was compared.", "In our tests on five chlorides and bromides, the gap in r²SCAN with a U was up to 1.5 eV too narrow.", "r²SCAN+U+rVV10 can choose the wrong magnetic order, or give one to a crystal that really has none."], "caution": "Some of these results are doubtful; see the notes after them.", "structure": {"cell": {"a": 6.164, "b": 8.56, "c": 7.05, "beta": 108.24}, "sites": [["Na", "2i", 0, 0.2505, 0], ["Sr", "1c", 0, 0, 0.5], ["Mn", "1f", 0, 0.5, 0.5], ["Br", "2m", 0.2847, 0, 0.2182], ["Br", "2n", 0.2322, 0.5, 0.2736], ["Br", "4o", 0.2551, 0.293, 0.7122]], "relaxed_in": "r²SCAN+U+rVV10 (U = 1.7 eV on Mn)", "before_relaxation": {"source": "a calculated one from the Alexandria database", "space_group": "P2/m", "cell": {"a": 6.281, "b": 8.702, "c": 7.39, "beta": 111.59}, "sites": [["Na", "2i", 0, 0.2482, 0], ["Sr", "1c", 0, 0, 0.5], ["Mn", "1f", 0, 0.5, 0.5], ["Br", "2m", 0.2704, 0, 0.2346], ["Br", "2n", 0.2213, 0.5, 0.2895], ["Br", "4o", 0.254, 0.2985, 0.7103]]}}, "values": {"formation_energy_eV_per_atom": -1.412, "energy_above_hull_meV_per_atom": 109, "band_gap_eV": 0.15, "gap_is_direct": false, "least_direct_gap_eV": 0.28, "density_g_per_cm3": 3.89, "volume_Å3_per_atom": 29.44, "magnetic_order": "ferromagnetic", "kind_of_order_is_decided_in_this_method": false, "net_moment_μB_per_formula_unit": 3.0, "dimensions_of_bonding": 2, "is_polar": false, "nearest_neighbours_Å": {"Mn–Br": 2.46, "Na–Br": 2.89, "Sr–Br": 3.03}, "neighbours": {"Na": "6 Br (2 at 2.89, 2 at 2.93 and 2 at 2.95 Å) [NaBr₆ octahedron, angles 73 to 96°]", "Sr": "6 Br (2 at 3.03 and 4 at 3.09 Å) [SrBr₆ octahedron, angles 71 to 109°]", "Mn": "6 Br (2 at 2.46 and 4 at 2.53 Å) [MnBr₆ octahedron]", "Br1": "2 Na at 2.89 Å and 1 Sr at 3.03 Å", "Br2": "1 Mn at 2.46 Å and 2 Na at 2.93 Å", "Br3": "1 Mn at 2.53 Å, 1 Na at 2.95 Å and 1 Sr at 3.09 Å"}, "lowest_mixture_of_other_formulas": [{"formula": "Sr2MnBr6", "space_group": "P2_1/c", "share_of_atoms": 0.375, "formation_energy_eV_per_atom": -2.037, "structure_is_from": "Alexandria"}, {"formula": "NaBr", "space_group": "Fm-3m", "share_of_atoms": 0.333, "formation_energy_eV_per_atom": -1.8, "structure_is_from": "the Materials Project"}, {"formula": "Br2", "share_of_atoms": 0.167}, {"formula": "MnBr2", "space_group": "P-3m1", "share_of_atoms": 0.125, "formation_energy_eV_per_atom": -1.259, "structure_is_from": "the Materials Project"}], "energy_above_that_mixture_meV_per_atom": 109}, "notes_on_the_results": {"notes": ["DFT reaches this structure both by itself and after a learned potential has taken the relaxation's first steps. No distortion of lower symmetry was looked for, except any that an order of spins or orbitals brings, so the crystal may be unstable against one.", "Through its 6 Br, Na shares edges with 2 Na, 2 Sr and 2 Mn. Through its 6 Br, Sr shares edges with 4 Na and 2 Mn. Through its 6 Br, Mn shares edges with 4 Na and 2 Sr.", "The strongest bonds, judged by their lengths, form layers, and the shortest contact between those is Br–Br at 3.60 Å.", "The magnetic order is undecided, since the lowest states are too close to rank with confidence.", "The gap depends on the order: in r²SCAN+U+rVV10 and on the same k-points, another state, with opposed spins and no net moment, has a gap that is 0.12 eV wider.", "Occupations of the d shells' natural orbitals, out of 1 for each spin, with U = 1.7 eV on Mn: Mn, majority 1.00 × 3, 0.79, 0.76 and minority 0.27, 0.24, 0.07 × 2, 0.05.", "The electrons with a U may settle in several states, and this is the lowest that a search found in this cell.", "The band gap is indirect, from Γ to a point near k = (0.17, 0.43, 0.26). Both edges of the gap belong to the majority spin. The least direct gap within one spin lies at Γ. Here k is in the reciprocal axes of the conventional cell."]}, "run_times": {"relaxation_and_ground_state": ["The learned potential PET-OMat, first guess at the structure, which DFT may not use (12 atoms): 8 s on 4 vCPUs (Intel Xeon).", "r²SCAN+U+rVV10 single point, 13 runs (12 atoms, spin-polarised): from 13 s (20 k-points, light settings) to 42 s (24 k-points) on 4 vCPUs (Intel Xeon), summing to 5.1 min.", "r²SCAN+U+rVV10 single point, 17 runs (spin-polarised): from 8 s (12 atoms, 60 k-points, light settings) to 66 s (48 atoms, 20 k-points, light settings) on 16 vCPUs (Intel Xeon), summing to 5.2 min.", "r²SCAN+U+rVV10 relaxation, 7 runs (spin-polarised): from 11 s (12 atoms, 60 k-points, 2 steps) to 1.7 min (48 atoms, 48 k-points, 2 steps) on 16 vCPUs (Intel Xeon), summing to 4.1 min.", "r²SCAN+U+rVV10 search for the lowest filling of the orbitals, 2 runs (12 atoms, 8 k-points, spin-polarised, light settings): 37 to 39 s each on 4 vCPUs (Intel Xeon).", "r²SCAN+U+rVV10 single point with band energies, 2 runs (12 atoms, 192 k-points, spin-polarised): 26 s (bands at 22 k-points) and 32 s (bands at 145 k-points) on 16 vCPUs (Intel Xeon).", "Together these used 3.2 vCPU-hours."]}}